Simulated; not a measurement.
{"formula": "C13H14O7", "space_group": "C2/c", "property": "relaxed structure and formation energy", "method": {"name": "r²SCAN+rVV10", "program": "dft", "known_error": "On molecular and organic crystals with hydrogen in our tests, none with a Hubbard U, it put 14 formation energies 0.1 eV per atom below their measured enthalpies, and made volumes 5% too small, on average. Its competing phases and elements may have used any of our builds. Put on one zero, their energies agreed within 0.13 meV per atom in nine of ten, but about one magnetic run in fifty ended in another state."}, "notes": ["The hull is built from a list of measured and predicted phases of these elements, in the same method. Most of those were relaxed by a learned potential and then loosely by DFT, which in a few left the potential's cell as it was.", "The formation energy leaves out zero-point energy, which matters with so much hydrogen.", "The cohesive energy is relative to free atoms, and not to free molecules.", "An organic compound can lie far above the hull and still keep, since its bonds change only over high barriers.", "The groups are judged by their atoms' distances, and leave out bonds to metals.", "A label such as C1 counts that element's sites, in the structure's order.", "The formation energy is relative to graphite, H₂ molecules and O₂ molecules.", "Our list of phases has no other structure of this formula, so none was compared.", "In a crystal of molecules, the gap in r²SCAN+rVV10 was typically 35 to 45% narrower than by G₀W₀ in our tests."], "values": {"formation_energy_eV_per_atom": -0.486, "energy_above_hull_meV_per_atom": 173, "cohesive_energy_eV_per_atom": 4.98, "band_gap_eV": 2.73, "gap_is_direct": true, "least_direct_gap_eV": 2.73, "density_g_per_cm3": 1.59, "volume_Å3_per_atom": 8.66, "magnetic_order": "none", "covalent_groups_of_non_metals_per_formula_unit": {"C13H10O5": 1, "H2O": 2}, "dimensions_of_bonding": 0, "is_polar": false, "nearest_neighbours_Å": {"H–O": 0.97, "C–H": 1.08, "C–O": 1.28, "C–C": 1.37}, "neighbours": {"C1, C5 and C6": "1 O at 1.28 to 1.35 Å and 2 C at 1.39 to 1.45 Å", "C2, C4 and C7": "1 H at 1.08 Å and 2 C at 1.37 to 1.41 Å (C–C–C 119 to 122°)", "C3": "3 C (1 at 1.41, 1 at 1.42 and 1 at 1.45 Å)", "H1, H2 and H7": "1 C at 1.08 Å", "H3, H5 and H6": "1 O at 0.98 to 1.01 Å, facing 1 O at 1.56 to 1.74 Å (O–H···O 150 to 179°)", "H4": "1 O at 0.97 Å, facing 1 O at 1.90 Å (O–H···O 168°)", "O1": "1 C at 1.28 Å", "O2 and O4": "1 H at 1.00 to 1.01 Å and 1 C at 1.34 to 1.35 Å", "O3": "2 H at 0.97 and 0.98 Å (107° apart)"}, "lowest_mixture_of_other_formulas": [{"formula": "H2O", "space_group": "R-3", "share_of_atoms": 0.618, "formation_energy_eV_per_atom": -1.067, "structure_is_from": "the Materials Project"}, {"formula": "C", "share_of_atoms": 0.382}], "energy_above_that_mixture_meV_per_atom": 173}, "structure": {"cell": {"a": 14.494, "b": 7.643, "c": 10.748, "beta": 98.6}, "sites": [["C", "4e", 0, 0.0751, 0.25], ["C", "8f", 0.035, 0.1911, 0.8869], ["C", "8f", 0.0527, 0.0163, 0.8563], ["C", "8f", 0.0859, 0.2755, 0.9872], ["C", "8f", 0.1216, 0.0747, 0.4399], ["C", "8f", 0.158, 0.1857, 0.0629], ["C", "8f", 0.175, 0.0105, 0.0397], ["H", "8f", 0.0234, 0.2594, 0.6658], ["H", "8f", 0.0687, 0.408, 0.0109], ["H", "8f", 0.0866, 0.286, 0.3563], ["H", "8f", 0.1659, 0.3562, 0.5843], ["H", "8f", 0.1939, 0.3929, 0.1636], ["H", "8f", 0.2105, 0.3414, 0.726], ["H", "8f", 0.2294, 0.0603, 0.5993], ["O", "4e", 0, 0.242, 0.25], ["O", "8f", 0.1371, 0.2471, 0.4248], ["O", "8f", 0.1671, 0.4102, 0.6666], ["O", "8f", 0.2098, 0.2641, 0.1609]], "relaxed_in": "r²SCAN+rVV10", "before_relaxation": {"source": "a measured one from the Crystallography Open Database", "space_group": "C2/c", "cell": {"a": 15.139, "b": 7.763, "c": 11.069, "beta": 100.63}, "sites": [["C", "4e", 0, 0.0795, 0.25], ["C", "8f", 0.0342, 0.1817, 0.8868], ["C", "8f", 0.0518, 0.0113, 0.8557], ["C", "8f", 0.0839, 0.2648, 0.985], ["C", "8f", 0.1202, 0.0757, 0.4373], ["C", "8f", 0.1552, 0.1787, 0.0584], ["C", "8f", 0.1723, 0.0086, 0.0348], ["H", "8f", 0.0132, 0.2401, 0.6614], ["H", "8f", 0.0704, 0.3778, 0.0029], ["H", "8f", 0.0913, 0.285, 0.361], ["H", "8f", 0.1679, 0.373, 0.5971], ["H", "8f", 0.1953, 0.367, 0.1561], ["H", "8f", 0.1993, 0.3569, 0.725], ["H", "8f", 0.219, 0.0494, 0.5847], ["O", "4e", 0, 0.2418, 0.25], ["O", "8f", 0.1377, 0.2457, 0.4227], ["O", "8f", 0.1682, 0.4145, 0.666], ["O", "8f", 0.2075, 0.2558, 0.1554]]}}, "measured": ["Measured at 295 K: a = 15.139 Å, b = 7.763 Å, c = 11.069 Å and β = 100.63° (Landre et al., Acta Crystallographica C, 2012; COD 2018453). The relaxed volume is 7.9% smaller. In the measured cell, the relaxed fractional coordinates put every atom but H within 0.10 Å of its measured place, and every H within 0.26 Å. A measured place of H is often rough, above all where it was found with X-rays, which hardly see H and put it too near the atom that it is bonded to."], "notes_on_the_results": {"notes": ["DFT reaches this structure both by itself and after a learned potential has taken the relaxation's first steps. No distortion of lower symmetry was looked for, except any that an order of spins or orbitals brings, so the crystal may be unstable against one.", "Its volume ends 8% smaller than in the measured structure from which it began. The calculation leaves out thermal and zero-point expansion.", "The strongest bonds, judged by their lengths, form separate C₁₃H₁₀O₅ and H₂O groups, and the shortest contact between those is H–O at 1.56 Å. Between atoms other than H it is O–O at 2.57 Å.", "No moments survive from a start with parallel spins.", "The band gap is direct, at Γ. The valence bands are as high at a point near k = (0, 0, 0.33), to within 0.01 eV. Here k is in the reciprocal axes of the conventional cell."]}, "run_times": {"relaxation_and_ground_state": ["The learned potential PET-MAD, first guess at the structure, which DFT may not use (68 atoms): 38 s on 4 vCPUs (AMD EPYC).", "r²SCAN+rVV10 single point, 2 runs (68 atoms, 18 k-points, spin-polarised): 8 to 9 s each on 16 vCPUs (AMD EPYC).", "r²SCAN+rVV10 relaxation, 5 runs (68 atoms): from 9 s (18 k-points, 2 steps) to 19 s (72 k-points, 2 steps) on 16 vCPUs, summing to 79 s.", "r²SCAN+rVV10 single point with band energies, 2 runs (68 atoms, 18 k-points): 14 s (bands at 24 k-points) and 26 s (bands at 45 k-points) on 16 vCPUs.", "Together these used 39 vCPU-minutes."]}}